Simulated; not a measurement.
{"formula": "Yb2Ni12P7", "space_group": "P-6", "property": "the elastic constants, and the bulk, shear and Young's moduli, in a hybrid", "method": {"name": "small strains in a hybrid, starting from the crystal as relaxed in r²SCANh", "program": "dft", "run_in": "r²SCANh", "in_general": "The crystal is strained slightly along each independent direction, in the hybrid that relaxed it and its own magnetic order. Each cell's atoms are relaxed on a coarse k-mesh, and r²SCAN's change of stress on a fine one corrects for that, except in a magnetic or correlated insulator, or where a strain nearly closes r²SCAN's gap. The moduli are Hill's means at 0 K. The DFT code relaxes the crystal and each strained cell's atoms, and gives the stresses. Our own scripts combine them and fit the constants."}, "caution": "Some of these results are doubtful; see the notes after them.", "values": {"bulk_modulus_in_GPa": 182, "shear_modulus_in_GPa": 67, "Young's_modulus_in_GPa": 180}, "structure": {"cell": {"a": 8.968, "c": 3.614}, "sites": [["Yb", "1a", 0, 0, 0], ["Yb", "1d", "1/3", "2/3", 0.5], ["Ni", "3j", 0.0994, 0.3907, 0], ["Ni", "3j", 0.3936, 0.2141, 0], ["Ni", "3k", 0.0477, 0.7631, 0.5], ["Ni", "3k", 0.5426, 0.1178, 0.5], ["P", "1e", "2/3", "1/3", 0], ["P", "3j", 0.076, 0.6273, 0], ["P", "3k", 0.2605, 0.0388, 0.5]], "relaxed_in": "r²SCANh", "starting_structure": "a calculated one from the Materials Project"}, "notes_on_the_results": {"notes": ["The DFT code strained the relaxed crystal in r²SCANh. Its largest moment is 0.26 μB. Its stresses are corrected for a coarse k-mesh by runs of r²SCAN. r²SCAN has next to no gap there, so a second coarse mesh checks that correction. With unscreened exchange a metal's shear constants may be further off.", "Elastic constants in GPa (atoms relaxed under strains of about 2%, x along a and y in the plane of a and b): C₁₁ = 293, C₁₂ = 140, C₁₃ = 130, C₃₃ = 255, C₄₄ = 58.3.", "A polycrystal, by Hill's mean: bulk modulus 182 GPa, shear modulus 67.3 GPa, Young's modulus 180 GPa, Poisson's ratio 0.33.", "With 54 k-points on the coarse mesh in place of 20, the bulk and shear moduli are 181 and 67.9 GPa, and single strains' stiffnesses move by up to 5%.", "Held at r²SCANh's lattice and not its own, and with its atoms relaxed, r²SCAN gives a bulk modulus of 186 GPa and a shear modulus of 70.8 GPa."], "on_the_method": {"caveats": ["The DFT code strained the relaxed crystal in r²SCANh. Its largest moment is 0.26 μB. Its stresses are corrected for a coarse k-mesh by runs of r²SCAN.", "r²SCAN has next to no gap there, so a second coarse mesh checks that correction. With unscreened exchange a metal's shear constants may be further off.", "With 54 k-points on the coarse mesh in place of 20, the bulk and shear moduli are 181 and 67.9 GPa, and single strains' stiffnesses move by up to 5%."]}}, "run_times": {"this_calculation": ["r²SCAN relaxation in a fixed cell for the elastic constants, 10 runs (21 atoms, 325 k-points, spin-polarised): from 5.1 min to 63 min (both of those: 5 steps) on 16 vCPUs, summing to 3.8 h.", "r²SCANh relaxation in a fixed cell for the elastic constants, 10 runs (21 atoms, 20 k-points, spin-polarised): from 13 min (6 steps) to 50 min (5 steps) on 16 vCPUs, summing to 5.4 h.", "r²SCAN single point for the elastic constants, 13 runs (21 atoms, spin-polarised): from 2.4 min to 5.4 min (both of those: 20 k-points) on 4 vCPUs (AMD EPYC), summing to 50 min.", "r²SCAN single point for the elastic constants, 14 runs (21 atoms, spin-polarised): from 3.0 min to 18 min (both of those: 325 k-points) on 16 vCPUs, summing to 1.9 h.", "r²SCAN single point for the elastic constants, with its SCF unconverged (21 atoms, 20 k-points, spin-polarised): 4.0 min on 4 vCPUs (AMD EPYC).", "r²SCAN single point for the elastic constants, with its SCF unconverged (21 atoms, 54 k-points, spin-polarised): 4.3 min on 16 vCPUs (Intel Xeon).", "r²SCANh single point for the elastic constants, 8 runs (21 atoms, 54 k-points, spin-polarised): 3.6 to 18 min each on 32 vCPUs, summing to 75 min.", "r²SCANh single point for the elastic constants, with its SCF unconverged (21 atoms, 54 k-points, spin-polarised): 3.8 min on 32 vCPUs (Intel Xeon).", "Together these used 224 vCPU-hours."]}}